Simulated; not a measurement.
{"formula": "Li3Y3SnS8", "space_group": "R-3m", "property": "relaxed structure and formation energy", "method": {"name": "r²SCAN", "program": "dft", "known_error": "On compounds other than oxides and halides in our tests, it missed measured formation enthalpies by 0.06 eV per atom and volumes by 1.6% on average. Its competing phases and elements may have used any of our builds. Put on one zero, their energies agreed within 0.13 meV per atom in nine of ten, but about one magnetic run in fifty ended in another state."}, "notes": ["A learned potential took the relaxation's first steps, and DFT finished it. No distortion of lower symmetry was looked for, except any that an order of spins or orbitals brings, so the crystal may be unstable against one.", "The values with spin–orbit coupling rest on a further run, with no atom moved. All the others leave it out.", "The hull is built from a list of measured and predicted phases of these elements, in the same method. Most of those were relaxed by a learned potential and then loosely by DFT, which in a few left the potential's cell as it was.", "In our tests the cohesive energies of 22 transition metals missed by 0.4 eV per atom on average, and a compound carries its elements' errors in proportion.", "A label such as S1 counts that element's sites, in the structure's order.", "Our list of phases has no other structure of this formula, so none was compared.", "The gap in r²SCAN is typically 20 to 30% too narrow, by our tests."], "values": {"formation_energy_eV_per_atom": -1.783, "energy_above_hull_meV_per_atom": 14, "cohesive_energy_eV_per_atom": 4.72, "band_gap_eV": 1.13, "gap_is_direct": false, "least_direct_gap_eV": 1.16, "density_g_per_cm3": 3.42, "volume_Å3_per_atom": 21.46, "magnetic_order": "none", "formation_energy_with_spin_orbit_eV_per_atom": -1.782, "band_gap_with_spin_orbit_eV": 1.13, "least_direct_gap_with_spin_orbit_eV": 1.15, "dimensions_of_bonding": 3, "is_polar": false, "nearest_neighbours_Å": {"Sn–S": 2.59, "Li–S": 2.69, "Y–S": 2.71}, "neighbours": {"Li": "6 S (4 at 2.69 and 2 at 2.73 Å) [LiS₆ octahedron, angles 85 to 95°]", "Y": "6 S (2 at 2.71 and 4 at 2.75 Å) [YS₆ octahedron, angles 83 to 97°]", "Sn": "6 S at 2.59 Å [SnS₆ octahedron]", "S1": "3 Y at 2.71 Å and 3 Li at 2.73 Å", "S2": "1 Sn at 2.59 Å, 2 Li at 2.69 Å and 2 Y at 2.75 Å"}, "shortest_distances_of_other_pairs_Å": {"Li–Y": 3.81, "Li–Sn": 3.81, "Li–Li": 3.88, "Y–Y": 3.88, "Y–Sn": 3.88}, "lowest_mixture_of_other_formulas": [{"formula": "LiYS2", "space_group": "R-3m", "share_of_atoms": 0.8, "formation_energy_eV_per_atom": -2.123, "structure_is_from": "the Materials Project"}, {"formula": "SnS2", "space_group": "P-3m1", "share_of_atoms": 0.2, "formation_energy_eV_per_atom": -0.492, "structure_is_from": "the Materials Project"}], "energy_above_that_mixture_meV_per_atom": 14}, "structure": {"cell": {"a": 7.764, "c": 18.5}, "sites": [["Li", "9d", 0.5, 0, 0.5], ["Y", "9e", 0.5, 0, 0], ["Sn", "3a", 0, 0, 0], ["S", "6c", 0, 0, 0.251], ["S", "18h", 0.1568, 0.8432, 0.0809]], "relaxed_in": "r²SCAN", "before_relaxation": {"source": "a calculated one from the Alexandria database", "space_group": "R-3m", "cell": {"a": 7.79, "c": 18.537}, "sites": [["Li", "9d", 0.5, 0, 0.5], ["Y", "9e", 0.5, 0, 0], ["Sn", "3a", 0, 0, 0], ["S", "6c", 0, 0, 0.2507], ["S", "18h", 0.1573, 0.8427, 0.0814]]}}, "notes_on_the_results": {"notes": ["Through its 6 S, Li shares edges with 4 Li, 4 Y and 2 Sn, and corners with 6 Y. Through its 6 S, Y shares edges with 4 Li, 4 Y and 2 Sn, and corners with 6 Li. Through its 6 S, Sn shares edges with 6 Li and 6 Y.", "The formation energy is relative to bcc Li, hcp Y (ferromagnetic in r²SCAN, unlike the real metal; the moments lower that metal by about 40 meV per Y atom), grey Sn and orthorhombic S₈.", "No moments survive from a start with parallel spins.", "The band gap is indirect, from a point near k = (0.11, 0.11, 0) to Γ. At their nearest, the two edges' k-points lie 0.18 Å⁻¹ apart. The least direct gap lies at Γ. Here k is in the reciprocal axes of the conventional cell."]}, "run_times": {"relaxation_and_ground_state": ["The learned potential PET-MAD, first guess at the structure, which DFT may not use (15 atoms): 9 s on 4 vCPUs (AMD EPYC).", "r²SCAN single point, 3 runs (15 atoms): from 14 s (3×3×3 k-mesh, spin-polarised) to 18 s (3×3×3 k-mesh) on 4 vCPUs (Intel Xeon), summing to 46 s.", "r²SCAN relaxation (15 atoms, 3×3×3 k-mesh, 5 steps): 14 s on 4 vCPUs (Intel Xeon).", "r²SCAN single point with band energies (15 atoms, 3×3×3 k-mesh, bands at 50 k-points): 8 s on 16 vCPUs (Intel Xeon).", "r²SCAN single point with band energies (15 atoms, 3×3×3 k-mesh, bands at 15 k-points): 13 s on 4 vCPUs (Intel Xeon).", "r²SCAN+SOC single point with band energies (15 atoms, 3×3×3 k-mesh, bands at 11 k-points): 5 s on 16 vCPUs (AMD EPYC).", "Together these used 8.9 vCPU-minutes."]}}